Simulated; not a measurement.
{"formula": "Sb8S3", "space_group": "R-3m", "property": "orbital make-up of the electronic states", "method": {"name": "r²SCAN+rVV10, with Löwdin's projections of the states", "program": "our DFT code", "known_error": "In our tests on 61 crystals, our DFT code and VASP agreed within 0.05 eV on a centre and 1 point on a share nine times in ten, but another choice of orbitals often changes a share by 10 to 60% of itself, and typically moves a centre by 0.1 eV, or by 0.3 for an early metal's d and 0.7 for a metal's p."}, "notes": ["Our DFT code projects the states on free atoms' orbitals, made orthogonal by Löwdin's method, and our own script averages over energy, so counts and shares are approximate.", "A shell's centre is the mean energy of the middle 80% of its filled states, over all its element's atoms, and its marks are the means around their 10% and 90% points. Its count includes its share of the bonds, so a formally empty shell has one too.", "Energies are from the Fermi level, and states are counted down to −17 eV. A shell may have gaps between its marks, so its centre is a mean and needn't be a level. Weight in a distant band can pull a mark far out, and the centre too.", "Densities of states are of both spins, and are converged to about 5%, except beside narrow peaks and in dips. Those at the Fermi level are averaged over about 0.1 eV, so beside a steep edge they take in its tail.", "The rest of the states lies in shells that aren't named, such as most elements' outer s, or in no orbital, as between the atoms.", "These states are calculated without spin–orbit coupling, which would split Sb 5p."], "caution": "The crystal's structure or ground state is in some doubt; see the notes after the results.", "structure": {"cell": {"a": 4.148, "c": 61.63}, "sites": [["Sb", "6c", 0, 0, 0.0873], ["Sb", "6c", 0, 0, 0.1795], ["Sb", "6c", 0, 0, 0.36], ["Sb", "6c", 0, 0, 0.4463], ["S", "3a", 0, 0, 0], ["S", "6c", 0, 0, 0.2854]], "relaxed_in": "r²SCAN+rVV10", "starting_structure": "a calculated one from the Alexandria database"}, "values": {"filled_shells": {"Sb 5s": {"electrons_per_atom": 1.8, "centre_eV": -9.28, "lower_mark_eV": -12.2, "upper_mark_eV": -3.3}, "Sb 5p": {"electrons_per_atom": 3.0, "centre_eV": -3.69, "lower_mark_eV": null, "upper_mark_eV": -1.3}, "S 3p": {"electrons_per_atom": 4.6, "centre_eV": -3.91, "lower_mark_eV": -7.1, "upper_mark_eV": -1.7}}, "states_at_the_fermi_level_per_eV_per_atom": 0.053, "mean_states_per_eV_per_atom_in_ranges_from_the_fermi_level": {"−1.5 to 0 eV": 0.31, "−0.3 to 0 eV": 0.11, "0 to 0.3 eV": 0.18, "0 to 1.5 eV": 0.44}, "shares_at_the_fermi_level_percent": {"Sb 5p": 72, "S 3p": 11, "Sb 5s": 10, "the rest": 7}, "states_at_the_fermi_level_per_eV_per_atom_of_its_element": {"Sb 5s": 0.007, "Sb 5p": 0.053, "S 3p": 0.021}}, "ground_state": {"method": "r²SCAN+rVV10", "program": "our DFT code", "energy_above_hull_meV_per_atom": 59, "magnetic_order": "none"}, "notes_on_the_results": {"notes": ["Part of Sb 5p lies far down, among the s bands, which pull its lower mark down to −9.0 eV, so that isn't given as a value.", "Within 1.5 eV of the Fermi level the density of states, per eV and atom and averaged over about 0.1 eV, is highest (0.77) at the upper end of that range. Within 1.5 eV of the Fermi level it is lowest (0.036) at −0.05 eV.", "The remaining notes are on the crystal's structure and ground state.", "The ground state's bands, in r²SCAN+rVV10, touch or overlap only slightly, and that functional can close a real gap."]}, "run_times": {"this_property": ["Our DFT code, r²SCAN+rVV10 single point with density of states (11 atoms, 8×8×8 k-mesh, 18×18×18 k-mesh for the density of states): 76 s on 16 vCPUs (AMD EPYC)."]}}